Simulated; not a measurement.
{"material": "amorphous SiO₂/largely crystalline HfO₂ with an oxide layer of Th, at 3.6×10¹⁴ cations/cm²", "family": "thinner and thicker dipole layers between amorphous silica and largely crystalline hafnia", "design": {"dopant": "Th", "codopant": null, "share": 50, "cations": 4}, "added_cations_1e14_per_cm2": {"Th": 3.63}, "method": "Learned potentials made this structure. NEP89 quenched the two films, and PET-MAD relaxed them, and then, with every mass set to 25 u, melted the middle of the stack at 5000 K, held it at 3200 K for 4.5 ps, cooled it to 1400 K in 9 ps and then to 100 K, and relaxed it. r²SCAN at 500 eV (PAW, Γ point, dipole correction) then relaxed it for up to 12 steps, towards 0.12 eV/Å. Atoms tagged 0 stayed where the potentials put them, and those tagged 2 moved as one body. The undoped stacks' and crystalline oxides' values were calculated beforehand in the DFT code, with the same PAW files. A threshold shift is the vacuum step of a blank, which is the same stack with a layer of HfO₂, less this stack's. The blank's layer has as many cations as this one. What HSE06 adds to the blank is taken from a blank with eight. No cell was tested for whether bonds still join the silica to the hafnia.", "check_against_measurements": "At this dose the method failed its check. With La, Al and Y, mean shifts from the blank were 0.165 V off, where predicting no shift gives 0.166, though the three came out in the measured order. From the stack with no layer, which wasn't the check's zero, they were 0.05 V off. The measured values were interpolated or scaled from other doses, and the other elements and quantities are unchecked at this one. No measured shift was compared for Th.", "limits": "There is no silicon channel, gate metal or fixed charge, and the layer was put at the interface by hand. The potentials have no explicit long-range electrostatics. PET-MAD's energies favour large dipoles more than r²SCAN's do, so it probably exaggerates differences between layers. The slab's free faces can set its gap. The melt's height is fixed by an assumed volume for each oxide, which the added thickness mostly repeats.", "note": "This is one small glass. Its step scatters from glass to glass by 0.6 to 1.2 V, depending on the layer, so only the mean of many is a prediction. A state's shares are as the DFT code divides it among the atoms, and another division would give other shares.", "zero_of_the_shifts": "The blank only adds HfO₂ to HfO₂, which should shift nothing, yet its vacuum step lies 0.21 ± 0.05 V from that of the stack with no layer, for an unknown cause. So the zero of these shifts is unsure by about that much, and those from the blank were mostly more negative than the measured ones.", "threshold_shift_of_all_cells_V": {"mean": -0.391, "standard_error": 0.071, "cells": 128, "mean_from_the_stack_with_no_layer": -0.178}, "r2SCAN": {"vacuum_step_hafnia_less_silica_eV": -0.995, "slab_gap_eV": 4.359, "highest_filled_state_shares": {"O": 0.94, "Si": 0.02, "Hf": 0.03, "Th": 0.01}, "lowest_empty_state_shares": {"O": 0.4, "Si": 0.0, "Hf": 0.6, "Th": 0.0}, "threshold_shift_V": -0.36, "largest_force_left_eV_per_angstrom": 0.5, "dopants": {"Th": {"effective_coordination_number": 5.26, "oxygen_bond_angstrom": 2.324, "share_of_its_oxygens_on_Si": 0.5, "share_of_its_oxygens_on_Hf": 0.65}}, "Si_O_Si_bridges": 41, "oxygens_on_one_Si": 15, "O_O_bonds": 0}, "structure_from_the_learned_potentials": {"cell_angstrom": [10.5, 10.5, 28.0], "elements": "O O O O O O Si Si O Si Si O Si Si O O O Si O O O O O Si O Si O O O O O O Si O O Si Si Si O Si O O O O Si O O O Si O O Si Si Si O Si O O O Si O Si O O O Si O O O Si O O O Hf O Hf O O Hf O O O O O Hf Hf O O O O O O Hf O Hf O O O O Hf O O O O O O Hf Hf Hf Hf O O Hf O O O Hf Hf O O O Hf O O O Hf Hf Hf O Hf O O O Hf Hf O O Hf O O O O O Hf O O O O Th O O Th Th Th O O", "tags": "010010110101110000001111100001100101110110010101000011100010001111111111211221122212122212112112111122211112121122222122212122222121121112112111111111111111", "positions_angstrom": [[6.141, 8.973, 7.344], [10.488, 3.539, 12.876], [9.391, 1.949, 9.103], [10.166, 5.298, 6.297], [0.857, 7.681, 9.876], [6.963, 2.756, 8.456], [8.385, 3.209, 9.24], [3.573, 9.176, 18.17], [1.742, 6.793, 5.525], [4.372, 8.624, 10.514], [8.683, 5.002, 6.904], [8.631, 0.545, 11.173], [9.576, 4.304, 11.821], [2.524, 7.421, 12.621], [5.403, 3.307, 6.498], [3.148, 7.397, 7.702], [1.824, 9.548, 8.026], [3.17, 6.574, 6.298], [3.683, 3.306, 8.476], [4.172, 9.455, 9.093], [4.682, 7.083, 10.151], [2.695, 0.684, 12.554], [0.045, 5.343, 10.976], [3.885, 3.212, 10.087], [5.2, 8.716, 13.924], [0.199, 6.823, 6.048], [8.494, 9.266, 6.62], [4.538, 7.1, 5.569], [6.724, 8.22, 5.048], [3.359, 4.875, 15.412], [0.924, 0.013, 14.508], [7.877, 6.436, 6.682], [0.592, 8.653, 8.614], [4.457, 1.761, 10.634], [10.077, 9.801, 9.097], [9.005, 0.422, 9.609], [0.084, 6.976, 11.097], [6.275, 8.758, 12.774], [7.638, 0.006, 8.858], [7.805, 6.481, 11.675], [4.885, 10.169, 17.676], [3.407, 5.007, 6.549], [8.854, 4.558, 8.477], [4.143, 2.763, 13.248], [5.357, 8.448, 5.986], [8.548, 5.358, 12.628], [4.016, 9.436, 6.328], [3.12, 8.522, 11.555], [8.147, 7.855, 5.838], [7.968, 3.675, 6.218], [6.979, 1.038, 6.51], [7.304, 10.127, 7.331], [2.308, 0.73, 14.182], [5.454, 5.719, 9.934], [8.884, 1.287, 13.686], [4.506, 4.257, 7.465], [0.11, 7.644, 7.45], [5.345, 5.358, 8.378], [6.787, 7.164, 12.727], [3.329, 9.028, 7.777], [9.567, 7.525, 5.07], [6.842, 2.643, 6.846], [8.518, 3.543, 10.832], [2.007, 8.78, 17.665], [5.662, 9.189, 11.318], [7.884, 0.59, 12.644], [4.82, 4.413, 10.637], [2.977, 5.904, 12.215], [6.985, 5.897, 10.422], [3.553, 1.916, 11.998], [9.011, 7.444, 11.163], [3.69, 0.517, 14.978], [10.354, 3.7, 22.95], [1.499, 1.634, 18.715], [6.573, 0.273, 15.632], [10.352, 10.39, 21.425], [5.102, 9.272, 21.137], [8.658, 10.454, 17.333], [5.208, 6.696, 18.849], [5.102, 6.55, 20.938], [5.103, 4.02, 21.128], [6.85, 3.701, 22.947], [5.608, 2.841, 16.109], [8.602, 9.275, 21.132], [5.401, 1.495, 14.656], [6.852, 5.139, 21.418], [10.355, 6.506, 22.89], [10.35, 1.257, 22.902], [8.73, 2.853, 17.04], [1.601, 9.27, 21.133], [8.554, 5.504, 17.335], [10.304, 5.458, 19.312], [1.601, 7.798, 22.522], [1.55, 5.712, 17.423], [3.156, 4.392, 17.393], [8.603, 4.025, 21.136], [10.24, 4.557, 15.493], [6.917, 7.938, 18.612], [0.848, 0.734, 17.056], [5.124, 1.371, 18.858], [5.11, 1.299, 20.941], [8.602, 6.552, 20.935], [3.349, 8.946, 22.952], [6.702, 2.637, 18.637], [6.954, 7.861, 15.848], [10.37, 0.16, 19.304], [6.828, 9.474, 17.039], [1.602, 2.551, 22.526], [8.59, 6.804, 18.89], [5.102, 7.799, 22.524], [4.426, 7.882, 17.186], [3.561, 2.63, 18.524], [10.354, 5.137, 21.418], [3.353, 6.504, 22.894], [1.607, 6.547, 20.936], [10.35, 8.947, 22.949], [3.352, 10.384, 21.424], [10.494, 9.438, 17.549], [6.852, 6.507, 22.893], [6.853, 8.948, 22.95], [8.603, 1.305, 20.941], [8.565, 1.487, 18.751], [1.604, 4.018, 21.132], [0.862, 7.395, 12.465], [3.354, 3.698, 22.949], [3.353, 5.136, 21.419], [8.601, 7.802, 22.52], [5.104, 2.553, 22.523], [3.355, 1.256, 22.893], [6.833, 4.072, 17.065], [1.598, 1.298, 20.944], [3.354, 5.472, 19.229], [10.342, 7.978, 19.02], [6.852, 10.39, 21.426], [10.337, 4.301, 17.597], [6.895, 0.191, 19.265], [10.279, 2.718, 19.038], [8.603, 2.552, 22.527], [7.676, 9.51, 13.015], [1.855, 2.327, 14.48], [6.857, 1.258, 22.901], [9.598, 7.941, 16.512], [6.433, 1.272, 12.892], [1.682, 7.007, 18.923], [3.161, 0.09, 19.206], [1.503, 3.168, 17.238], [6.899, 5.207, 15.304], [2.621, 3.124, 11.198], [2.199, 4.358, 13.538], [3.567, 8.036, 19.398], [6.887, 5.454, 19.315], [8.73, 6.416, 15.158], [4.882, 6.876, 15.179], [10.215, 1.939, 15.171], [5.139, 5.286, 17.361], [2.888, 7.469, 14.183]]}, "structure_after_r2SCAN": {"cell_angstrom": [10.5, 10.5, 28.0], "elements": "O O O O O O Si Si O Si Si O Si Si O O O Si O O O O O Si O Si O O O O O O Si O O Si Si Si O Si O O O O Si O O O Si O O Si Si Si O Si O O O Si O Si O O O Si O O O Si O O O Hf O Hf O O Hf O O O O O Hf Hf O O O O O O Hf O Hf O O O O Hf O O O O O O Hf Hf Hf Hf O O Hf O O O Hf Hf O O O Hf O O O Hf Hf Hf O Hf O O O Hf Hf O O Hf O O O O O Hf O O O O Th O O Th Th Th O O", "tags": "010010110101110000001111100001100101110110010101000011100010001111111111211221122212122212112112111122211112121122222122212122222121121112112111111111111111", "positions_angstrom": [[6.141, 8.973, 7.344], [10.412, 3.575, 12.91], [9.391, 1.949, 9.103], [10.166, 5.298, 6.297], [0.897, 7.676, 9.863], [6.963, 2.756, 8.456], [8.387, 3.206, 9.236], [4.077, 9.686, 17.836], [1.742, 6.793, 5.525], [4.387, 8.64, 10.486], [8.683, 5.002, 6.904], [8.678, 0.604, 11.126], [9.574, 4.348, 11.814], [2.53, 7.617, 12.658], [5.403, 3.307, 6.498], [3.148, 7.397, 7.702], [1.824, 9.548, 8.026], [3.17, 6.574, 6.298], [3.683, 3.306, 8.476], [4.172, 9.455, 9.093], [4.632, 7.076, 10.172], [2.831, 0.664, 12.707], [0.101, 5.38, 11.023], [3.879, 3.187, 10.107], [5.243, 9.05, 13.699], [0.199, 6.823, 6.048], [8.494, 9.266, 6.62], [4.538, 7.1, 5.569], [6.724, 8.22, 5.048], [3.787, 5.119, 15.144], [1.158, -0.079, 14.84], [7.877, 6.436, 6.682], [0.592, 8.653, 8.614], [4.463, 1.753, 10.681], [10.077, 9.801, 9.097], [9.015, 0.427, 9.582], [0.109, 7.015, 11.093], [6.35, 8.901, 12.597], [7.638, 0.006, 8.858], [7.789, 6.532, 11.6], [5.476, 10.506, 17.413], [3.407, 5.007, 6.549], [8.854, 4.558, 8.477], [4.28, 2.797, 13.268], [5.357, 8.448, 5.986], [8.537, 5.433, 12.559], [4.016, 9.436, 6.328], [3.135, 8.636, 11.519], [8.147, 7.855, 5.838], [7.968, 3.675, 6.218], [6.979, 1.038, 6.51], [7.304, 10.127, 7.331], [2.459, 0.771, 14.344], [5.416, 5.723, 9.931], [9.186, 1.117, 13.587], [4.506, 4.257, 7.465], [0.11, 7.644, 7.45], [5.345, 5.358, 8.378], [6.78, 7.267, 12.643], [3.329, 9.028, 7.777], [9.567, 7.525, 5.07], [6.842, 2.643, 6.846], [8.535, 3.578, 10.82], [2.505, 9.333, 17.33], [5.76, 9.226, 11.126], [8.015, 0.656, 12.613], [4.792, 4.42, 10.64], [3.041, 6.093, 12.376], [6.962, 5.926, 10.379], [3.588, 1.944, 12.076], [9.027, 7.472, 11.109], [3.884, 0.774, 15.126], [10.864, 4.218, 22.564], [2.043, 2.193, 18.422], [6.923, 0.528, 15.366], [10.862, 10.909, 21.039], [5.612, 9.79, 20.752], [9.27, 11.206, 16.778], [5.67, 7.219, 18.49], [5.611, 7.068, 20.552], [5.613, 4.539, 20.742], [7.36, 4.219, 22.562], [5.923, 2.967, 16.35], [9.112, 9.794, 20.746], [5.588, 1.748, 14.664], [7.362, 5.657, 21.032], [10.864, 7.025, 22.504], [10.86, 1.775, 22.516], [9.181, 3.435, 16.743], [2.111, 9.789, 20.747], [9.072, 6.024, 17.009], [10.798, 6.007, 18.929], [2.111, 8.316, 22.136], [2.096, 6.228, 17.087], [3.681, 4.818, 17.178], [9.113, 4.544, 20.75], [10.821, 5.174, 15.122], [7.346, 8.414, 18.332], [1.372, 1.346, 16.806], [5.674, 1.872, 18.34], [5.62, 1.818, 20.555], [9.112, 7.071, 20.55], [3.859, 9.465, 22.566], [7.302, 3.146, 18.523], [7.186, 8.11, 15.513], [10.831, 0.646, 18.916], [7.568, 9.809, 16.734], [2.112, 3.07, 22.141], [9.154, 7.416, 18.484], [5.611, 8.318, 22.139], [4.723, 8.252, 16.882], [4.014, 3.149, 18.365], [10.864, 5.655, 21.033], [3.862, 7.022, 22.508], [2.116, 7.066, 20.55], [10.86, 9.466, 22.563], [3.862, 10.903, 21.038], [11.051, 10.002, 17.105], [7.361, 7.025, 22.507], [7.362, 9.467, 22.565], [9.113, 1.824, 20.555], [9.105, 2.026, 18.438], [2.114, 4.537, 20.746], [0.855, 7.509, 12.46], [3.863, 4.216, 22.563], [3.863, 5.655, 21.033], [9.111, 8.321, 22.134], [5.614, 3.071, 22.137], [3.864, 1.774, 22.507], [7.323, 4.579, 17.024], [2.108, 1.817, 20.558], [3.856, 5.993, 18.907], [10.915, 8.504, 18.591], [7.362, 10.909, 21.04], [10.886, 4.848, 17.247], [7.492, 0.661, 18.789], [10.8, 3.281, 18.701], [9.112, 3.071, 22.141], [7.774, 9.559, 12.884], [1.878, 2.352, 14.334], [7.366, 1.776, 22.515], [9.479, 8.644, 16.557], [6.653, 1.482, 12.89], [2.23, 7.554, 18.56], [3.68, 0.624, 18.805], [2.022, 3.702, 16.899], [7.426, 5.344, 15.12], [2.635, 3.12, 11.256], [2.185, 4.525, 13.662], [4.061, 8.586, 19.106], [7.356, 5.894, 18.866], [8.935, 6.836, 14.877], [5.009, 7.212, 14.927], [10.241, 2.132, 15.06], [5.584, 5.76, 17.009], [2.902, 7.875, 14.187]]}, "run_times": ["melt and quench of 2 cells with the learned potential PET-MAD, 64 runs (156 atoms): 2,173 to 4,870 s each on 4 vCPUs (AMD EPYC, Intel Xeon).", "r²SCAN relaxation, 128 runs (156 atoms): 116 to 802 s each on 16 vCPUs (AMD EPYC, Intel Xeon).", "HSE06 single point, 4 runs (156 atoms): 356 to 681 s each on 16 vCPUs (AMD EPYC, Intel Xeon)."]}